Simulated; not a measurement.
{"formula": "Tl3USn2Se6", "space_group": "C2/m", "property": "Mössbauer parameters", "of": {"nucleus": "119Sn"}, "method": {"name": "r²SCAN+rVV10", "program": "dft", "known_error": "In our tests its isomer shifts missed 27 measured ones by 0.12 mm/s on average, and its splittings were typically a quarter off, and too large for tin(II)."}, "notes": ["The parameters are for atoms at rest. Velocities are for the γ ray of 23.87 keV. The splitting has the sign of eQVzz, for the excited level's tabulated quadrupole moment Q of −132 mb (Stone, IAEA, INDC(NDS)-0833, 2021).", "The hyperfine field rests on the calculated magnetic order, leaves out its orbital and dipolar parts, and isn't given as a value. At Sb in Pd₂MnSb it was 15% too large (Phys. Rev. C 13, OSTI 7362589).", "The isomer shift is against CaSnO₃ or SnO₂, from the density at the nucleus by a straight line that is fitted to the measured shifts of 27 sites. How well it ranks similar crystals hasn't been tested.", "Spin–orbit coupling is left out, which can move the gradients at and beside Tl, U and Sn. In our tests it moved some heavy elements' by next to nothing, and Bi's in Bi₂Se₃ by over half.", "The gradients are those of the magnetic state, whose order, uneven filling of the orbitals or slight distortion can give a site a gradient or an asymmetry that the structure's symmetry forbids.", "Where the asymmetry is near 1, the signs and Vzz's axis say little.", "The remaining notes are on the crystal's structure and ground state.", "A partly filled 5f shell has several states in r²SCAN, and a calculation can end in one that is up to 0.1 eV per atom above the lowest, with another gap and another ranking of the magnetic orders.", "The ground state's moments on uranium are the spins alone, without the orbital moments that spin–orbit coupling brings. The real moments on uranium, and their order, may be quite different, or they may vanish.", "r²SCAN puts the filled 5f levels of uranium too high and the empty ones too low, so the real gap may be much wider than r²SCAN's.", "r²SCAN+rVV10 can choose the wrong magnetic order, or give one to a crystal that really has none."], "caution": "The crystal's structure or ground state is in some doubt; see the notes after the results.", "structure": {"cell": {"a": 7.428, "b": 12.747, "c": 7.806, "beta": 108.03}, "sites": [["Tl", "2a", 0, 0, 0], ["Tl", "4g", 0, 0.3281, 0], ["U", "2d", 0, 0.5, 0.5], ["Sn", "4h", 0, 0.1663, 0.5], ["Se", "4i", 0.2625, 0, 0.7151], ["Se", "8j", 0.2232, 0.3441, 0.7053]], "relaxed_in": "r²SCAN+rVV10", "starting_structure": "a calculated one from the Alexandria database"}, "values": {"sites": {"Sn": {"isomer_shift_mm_per_s": 3.78, "quadrupole_splitting_mm_per_s": -0.07, "Vzz_1e21_V_per_m2": 0.79, "asymmetry": 0.95, "Vzz_axis": "along b", "contact_hyperfine_field_T": null}}}, "ground_state": {"method": "r²SCAN+rVV10", "program": "dft", "energy_above_hull_meV_per_atom": 0, "magnetic_order": "antiferromagnetic"}, "notes_on_the_results": {"notes": ["At Sn the calculation gives a contact hyperfine field of size 8.0 T.", "By Löwdin's projections, Sn's valence shell holds 1.89 s and 1.66 p electrons, of which the p orbital along the axis of Vzz holds 0.55 electrons, and the two across it 0.56 each on average. These counts move charge from anions to cations, so they compare only between sites with like neighbours, and to about 0.03 electron. In our tests an imbalance of under 0.2 electron followed the gradient poorly. In a few test crystals an s electron was worth about +3.6 mm/s of shift, and a p electron −0.4.", "The remaining notes are on the crystal's structure and ground state.", "The ground state's band edges weren't searched for again with spin–orbit coupling, so its gap with that may be too wide."]}, "run_times": {"this_property": ["r²SCAN+rVV10 single point with electric field gradients (24 atoms, 90 k-points, spin-polarised): 2.0 min on 16 vCPUs (AMD EPYC).", "r²SCAN+rVV10 single point (24 atoms, 90 k-points, spin-polarised): 3.2 min on 16 vCPUs (Intel Xeon).", "Together these used 83 vCPU-minutes."]}}